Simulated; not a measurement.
{"film": "amorphous In–Zn oxide (In:Zn = 2:1)", "defect": "one H in an oxygen vacancy", "series": "Single H atoms in oxygen vacancies in amorphous In–Zn oxide (In:Zn = 2:1), from site to site", "method": "Plane-wave PAW DFT in our DFT code, at the one k-point (¼, ¼, ¼) and at the film's own fixed lattice. r²SCAN found the structures, with the middle of a smooth cutoff at 330 eV in the searches and then at 540 eV. HSE06, DD-PBE0 and HISS are single points at those structures, at 510 eV. DD-PBE0 has 1/ε∞ = 0.246 of exact exchange, by the film's calculated ε∞, and HISS is a double range-separated hybrid. An even number of electrons was relaxed without spin, and then tested for a lower magnetic state in r²SCAN, but in the hybrids only at saddles with a narrow gap. \"HSE06, relaxed\" is no single point, but has each structure converged again in HSE06. At each charge DFT relaxed starting structures about the site, and for a full shell that stayed there a learned potential proposed more. The lowest form at the site was taken, which needn't be the lowest in the cell. Where hops were searched, it then settled, step by step, into any lower minimum that it reaches with its electrons kept, either over less than 0.2 eV or, if that minimum is no hop away, by a way no higher than its lowest hop. Values are for the settled form unless they say otherwise. Only forms with the H on metal were searched, and a hydroxyl beside trapped electrons may lie lower. Further electrons count as the defect's if a metal within 4.2 Å of the H has a good share of them, so their trap may be a new bond beside it. Some starts at −1 moved metals or an O by 1 to 3 Å to make room for one, and how fast such a form arises is unknown. The learned potential followed up only the first round of those starts, and only where that gave a new or lower form. A formation energy has the Fermi level at the conduction edge, counts O from ½O₂ and H from ½H₂ at rest, and has Kumagai and Oba's correction for a charge's images. A level (q/q′) is the Fermi level at which those charges tie. Levels are counted from the same method's conduction edge in the perfect cell, with its atoms at rest, so a negative one is in the gap and a positive one in the band. That edge is at Γ, from a 2×2×2 mesh. Electrons that spread over more than a quarter of the atoms are the band's, and give no value. Atoms' shares and charges, lengths and harmonic wavenumbers are r²SCAN's. A free energy adds the ideal gas and three modes for each atom that comes or goes, and no other change in the film's vibrations or edges. To see whether the glass itself had relaxed, each full shell's form was undone, with any missing O put back in the best of up to 25 holes. A form one hop away wasn't, and may include such a gain. It's the end of one of the lowest few hops, and others may end lower. In, Ga and Zn count as bonded to O within 2.65, 2.35 and 2.5 Å, and to H within 2.45, 2.2 and 2.25. A bond to O is broken or made if it passes that by 0.15 Å on both sides. Coordinates are in Å from the O, the vacant site, the H or the middle of two H.", "film's_making": "The film is modelled by 8 cubic, periodic and stoichiometric cells of 168 atoms, with no surface and no hydrogen of their own. A learned potential cooled each from a melt, at 30 K/ps from 1,900 to 700 K, at no pressure. Most compositions were cooled more slowly, but those like this one then tend to crystallise. r²SCAN relaxed the cells to zero pressure, though a cube keeps a shear stress of about 1 GPa, and aged them: it put a vacancy (neutral, and +2) or a proton at each O, or a hydride beside each metal atom, relaxed, undid that and relaxed again, and kept any form that was over 0.04 eV lower with no O–O or metal–metal bond. A wider search can still find lower ones. A sputtered or ALD film isn't made so, and its structure may differ.", "known_errors": "At 34 sites r²SCAN's search was repeated with twice the effort and another seed. Of their 60 forms, 49 kept their energy within 0.05 eV. Seven came out lower, by up to 0.4 eV (about 30% of r²SCAN's gap), and four higher, by up to 0.75. Forms in five compositions were relaxed again in cells eight times as large, in r²SCAN at the lower cutoff and with no new search. Some bare vacancies then gave their electrons to the band, and fell by 0.4 to 1.5 eV (30% of r²SCAN's gap or more), so the small cell can hold forms that a film wouldn't. They were all three neutral ones whose filled level lay within 0.3 eV of the conduction edge, three of 13 from there to 0.7, and seven of nine at +1 within 0.6, but none of 13 deeper forms. With electrons kept at the defect, 39 levels moved by 0.05 eV (root mean square; 4% of that gap), and 81 formation energies by 0.06, but 20 others, in which more than five atoms move over 0.5 Å, by 0.18 (15%). At the same structures, 16 r²SCAN levels differed in VASP by 0.04 eV, and 40 formation energies by 0.07 (root mean squares; 3 and 5% of the gap). From each method's conduction edge, 29 levels lay on average 0.57 eV higher in r²SCAN than in the RPA with G₀W₀'s edge, and 0.40 higher in HSE06 (19 and 14% of G₀W₀'s gap). DD-PBE0's and HISS's differed from the RPA's by 2 and 5% of it (root mean squares), though their gaps are 17% wider. Those tests were made before starts that rearrange the film were added at −1. With about twice the starts, that form's energy then stayed within 0.05 eV at 11 of 16 sites, fell at two, by up to 0.7 eV (about half of r²SCAN's gap), and rose at three, by up to 0.5. In cells eight times as large, 20 forms with two electrons trapped beside one H were relaxed again too. Five of the nine whose filled level lay over r²SCAN's conduction edge or within 0.3 eV of it gave them to the band, but none of 11 deeper ones. With their electrons kept, their levels moved by 0.05 eV (root mean square; 3% of r²SCAN's gap). ", "lab_check": "We found no measured thermodynamic level or formation energy of this defect in an amorphous film, so those and their trends with composition are unchecked. In crystalline ZnO, r²SCAN makes H on an O site a shallow donor, as is observed. Five of hydrogen's harmonic wavenumbers in crystalline ZnO and In₂O₃ were 5.3% from measured ones in r²SCAN (root mean square, with the stretches' anharmonicity taken out), which just misses our bar of 5%. This defect's two were 8% low and 5% high. HSE06's gap of amorphous InGaZnO₄ is 21% under measured ones, and DD-PBE0's and HISS's are 8 to 9% over.", "cell": {"atoms": "In48 Zn24 O96", "side_Å": 13.01, "film's_density_g/cm³": 6.48}, "site": "cell 6, site 154 (In3), an O that was chosen at random, apart from its cell's others", "that_O_in_the_perfect_film": {"its_metals_(and_how_many_O_each_has)": "In at 2.04 Å (5 O), In at 2.10 Å (4 O), In at 2.15 Å (6 O)", "Bader_charge_e": -1.25, "electron's_potential_energy_over_the_mean_at_O_eV": -0.02, "atoms_within_3.5_Å_xyz": "O 0.00 0.00 0.00; In 0.49 -0.82 -1.81; In 1.07 -0.08 1.80; In -1.22 1.72 -0.42; O -0.54 2.33 1.54; O -2.69 0.52 0.85; O 2.32 1.05 -1.51; O -0.87 -2.52 1.49; O -1.25 -2.01 -2.01; O 2.78 -1.14 1.33; O -2.10 1.06 -2.38; In -2.63 -1.51 1.62; O -0.12 3.10 -1.56; O 0.38 0.37 -3.45"}, "cell's_gap_eV": {"r²SCAN": 0.78, "HSE06": 1.84, "DD-PBE0": 2.48, "HISS": 2.74, "HSE06, relaxed": 1.9}, "calculated_static_permittivity_in_the_correction": 14.2, "charges": [{"charge": "+1", "starting_structures": "27", "hydrogen_is": "H on metal", "hydrogen": [{"nearest_O_Å": 2.702, "its_metals": "In at 1.78 Å (4 O), In at 2.02 Å (5 O)", "Bader_charge_e": -0.39}], "from_the_chosen_site_Å": 0.38, "film's_change": {"furthest_move": "In by 1.84 Å", "move_over_0.5_Å": "1 In", "bonds_made": "2 In–O"}, "atoms_within_3.5_Å_xyz": "H 0.00 0.00 0.00; In 0.62 -0.81 -1.46; In -1.11 1.68 -0.20; O -2.45 0.40 1.06; O 2.42 0.91 -1.18; O -0.38 2.26 1.74; O -1.07 -2.10 -1.69; O -1.94 0.97 -2.15; O -0.73 -2.64 1.75; O 0.55 0.25 -3.20; O 0.07 2.99 -1.30; In -2.94 -0.84 -1.65; O 2.25 -2.09 -1.68", "H's_wavenumbers_cm⁻¹": [1609, 797, 614], "formation_energy_eV": {"r²SCAN": 1.92, "HSE06": 1.9, "DD-PBE0": 2.19, "HISS": 2.48, "HSE06, relaxed": 1.93}, "of_which_the_images'_correction_in_r²SCAN_eV": 0.07, "a_lower_form_one_hop_away": {"hop": "from H on metal to a hydroxyl", "barrier_in_r²SCAN_eV": 1.16, "formation_energy_eV": {"r²SCAN": 1.27, "HSE06": 1.21, "DD-PBE0": 1.51, "HISS": 1.97, "HSE06, relaxed": 1.23}}, "to_add_for_a_free_energy_eV": {"for its H, against 0.05 bar of H₂": {"100 °C": 0.3, "250 °C": 0.42}, "note": "Those two gases can't be in equilibrium together. In H₂, water sets a far lower potential for O, which wasn't calculated."}}, {"charge": "0", "starting_structures": "5, of which 3 gave electrons to the conduction band", "hydrogen_is": "H on metal", "hydrogen": [{"nearest_O_Å": 2.736, "its_metals": "In at 1.82 Å (4 O), In at 2.01 Å (5 O)", "Bader_charge_e": -0.45}], "trapped_electrons": {"of_the_highest_filled_level": "In with 3 O has 17% (and gains 0.39 e), In with 3 O has 17% (and gains 0.39 e)", "closest_of_those_metals": "In–In at 2.99 Å, against 4.39 in the perfect film"}, "from_the_chosen_site_Å": 0.44, "film's_change": {"furthest_move": "In by 1.67 Å", "move_over_0.5_Å": "2 In, 1 Zn and 1 O", "bonds_broken": "3 In–O and 1 Zn–O", "bonds_made": "2 Zn–O"}, "trapped_electrons'_Kohn–Sham_level_eV": {"r²SCAN": -0.43, "HSE06": -1.05, "DD-PBE0": -1.68, "HISS": -1.72}, "formation_energy_eV": {"r²SCAN": 5.49, "HSE06": 5.28, "DD-PBE0": 5.29, "HISS": 5.59}}, {"charge": "−1", "starting_structures": "64, of which 43 gave electrons to the conduction band and 2 went to another place or bonding", "hydrogen_is": "H on metal", "hydrogen": [{"nearest_O_Å": 2.744, "its_metals": "In at 1.74 Å (3 O), In at 2.30 Å (4 O)", "Bader_charge_e": -0.38}], "trapped_electrons": {"of_the_highest_filled_level": "In with 4 O has 18% (and gains 0.59 e), In with 5 O has 13% (and gains 0.40 e)", "closest_of_those_metals": "In–In at 2.87 Å, against 3.36 in the perfect film"}, "from_the_chosen_site_Å": 1.28, "film's_change": {"furthest_move": "O by 0.87 Å", "move_over_0.5_Å": "1 O and 1 In", "bonds_made": "1 Zn–O"}, "atoms_within_3.5_Å_xyz": "H 0.00 0.00 0.00; In 0.39 0.06 1.69; In -0.79 -0.25 -2.15; O 1.16 1.42 -2.04; O 2.10 -1.19 1.45; In 1.82 -2.41 -0.38; O 0.85 -1.60 -2.49; O -1.97 -2.19 0.97; O -1.61 2.60 0.90; In -2.29 1.95 -1.08; Zn 2.17 -0.15 -2.46; O 0.95 1.90 2.52; O -0.89 -0.64 3.11; O 0.07 -3.47 -0.39", "H's_wavenumbers_cm⁻¹": [1687, 501, 417], "trapped_electrons'_Kohn–Sham_level_eV": {"r²SCAN": 0.31, "HSE06": -0.1, "DD-PBE0": -0.7, "HISS": -0.49, "HSE06, relaxed": -0.34}, "formation_energy_eV": {"r²SCAN": 4.23, "HSE06": 3.86, "DD-PBE0": 3.6, "HISS": 3.89, "HSE06, relaxed": 3.8}, "of_which_the_images'_correction_in_r²SCAN_eV": 0.08, "to_add_for_a_free_energy_eV": {"for its H, against 0.05 bar of H₂": {"100 °C": 0.27}, "note": "Those two gases can't be in equilibrium together. In H₂, water sets a far lower potential for O, which wasn't calculated."}}], "level_(+1/−1)_from_the_conduction_edge_eV": {"r²SCAN": 1.16, "HSE06": 0.98, "DD-PBE0": 0.7, "HISS": 0.71, "HSE06, relaxed": 0.94}, "that_level_with_the_lower_forms_one_hop_away_eV": {"r²SCAN": 1.48, "HSE06": 1.33, "DD-PBE0": 1.04, "HISS": 0.96, "HSE06, relaxed": 1.29}, "stable_charge_at_the_conduction_edge,_before_any_hop": {"r²SCAN": "+1", "HSE06": "+1", "DD-PBE0": "+1", "HISS": "+1", "HSE06, relaxed": "+1"}, "those_methods_agree_on_it": true, "formation_energy_of_this_site's_vacancy_with_no_H,_before_any_settling_elsewhere,_by_charge_eV": {"+2": {"r²SCAN": 2.13, "HSE06": 2.22, "DD-PBE0": 2.81, "HISS": 3.25, "HSE06, relaxed": 2.28}, "0": {"r²SCAN": 2.55, "HSE06": 2.35, "DD-PBE0": 2.37, "HISS": 2.78, "HSE06, relaxed": 2.34}}, "energy_of_filling_it_from_H₂,_for_each_H,_with_electrons_at_the_conduction_edge_eV": {"from charge 0 to +1": {"r²SCAN": -0.63, "HSE06": -0.45, "DD-PBE0": -0.18, "HISS": -0.3, "HSE06, relaxed": -0.41}, "from charge +2 to +1": {"r²SCAN": -0.21, "HSE06": -0.32, "DD-PBE0": -0.62, "HISS": -0.78, "HSE06, relaxed": -0.35}}, "notes": ["At charge 0, in relaxed HSE06, the electrons lie in the conduction band, so there is no value.", "At charge 0, in r²SCAN, the highest filled level lies over the conduction edge or within 0.6 eV of it, so in a larger cell the band may take its electrons.", "At charge 0, the program warns of unconfirmed_state in HSE06, DD-PBE0 and HISS.", "At charge 0, the program warns of gap_may_close in relaxed HSE06.", "At charge 0, relaxing in HSE06 led to another structure, with a move of 1.2 Å, so that has no value.", "At charge 0, the form given is a separate and much higher structure, and not the lowest charge's form with one electron fewer, so no level is taken from it.", "At charge −1, in r²SCAN and HSE06, the highest filled level lies over the conduction edge or within 0.3 eV of it, so in a larger cell the band may take its electrons."], "note_on_the_runs": "A run of rough relaxations has up to four, with the time of all and the steps of the longest.", "run_times": ["rough r²SCAN relaxations of a search, in our DFT code, 32 runs (168 atoms): 49 to 1,322 s each on 4 vCPUs (AMD EPYC, Intel Xeon).", "relaxations with a learned potential, and not DFT, 2 runs (168 atoms): 7 s each on one shared H100.", "rough r²SCAN relaxations of a search, in our DFT code, 8 runs (168 atoms): 54 to 529 s each on 8 vCPUs (AMD EPYC).", "r²SCAN relaxation and single point, in our DFT code, 4 runs (168 atoms): 157 to 404 s each on 8 vCPUs (AMD EPYC).", "single points in HSE06, DD-PBE0, HISS, with the search for lower states, in our DFT code, 2 runs (168 atoms): 38 to 42 s each on one H200.", "HSE06 relaxation and single point, in our DFT code, 3 runs (168 atoms): 23 to 62 s each on one H100.", "r²SCAN force constants by finite differences, in our DFT code, 3 runs (168 atoms): 197 to 232 s each on 8 vCPUs (AMD EPYC).", "single points in HSE06, DD-PBE0, HISS, with the search for lower states, in our DFT code, 2 runs (168 atoms): 62 to 182 s each on one H100.", "the molecule O₂ in each method, in our DFT code (2 atoms): 246 s on 8 vCPUs (AMD EPYC).", "the molecule H₂ in each method, in our DFT code (2 atoms): 141 s on 8 vCPUs (AMD EPYC).", "HSE06 relaxation and single point, in our DFT code (168 atoms): 20 s on one H200.", "single points in r²SCAN, HSE06, DD-PBE0, HISS, with the search for lower states, in our DFT code (168 atoms): 130 s on one H200.", "single points in HSE06, with the search for lower states, in our DFT code (168 atoms): 42 s on one H100."]}